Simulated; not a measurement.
{"material": "Zr₃Ir on AlN(0001)", "family": "contacts to nitride semiconductors", "design": {"semiconductor": "AlN", "face": "(0001)", "contact": "Zr3Ir"}, "name": "Zr₃Ir on AlN(0001)", "semiconductor": "AlN", "semiconductor_face": "(0001)", "contact": "Zr3Ir", "contact_structure": "relaxed from COD 2020030", "contact_space_group": "I-42m", "spin": "none, so any magnetic order is left out", "terminating_element": null, "segregated_element": null, "method": "Periodic cells of alternating semiconductor and contact, each with two interfaces and its own orientation of the contact, which takes the strain. The learned potential PET-MAD chose each cell's endings and arrangement. Our DFT code then relaxed all but the semiconductor's middle in r²SCAN (PAW, 480 eV). A barrier joins r²SCAN's Fermi level to the bulk's HSE06 band edges through the electrostatic potential in that middle, with spin–orbit coupling in the valence edge. It is the named face's, and the interface energy is the mean of that face's and the opposite one's. The interface energy is against the bulk semiconductor and the strained contact, whose strain energy is the learned potential's, at the chemical potentials given, which are in the middle of any range that is left free, and against the pure element for any added atoms. That with no reservoir has each cell at the potentials that favour it least, of those that the two crystals allow. A relaxation has settled once its forces are under 0.12 eV/Å and the next step promises under 0.03 eV, or once they are under 0.35 eV/Å and two steps have gained under 0.03 eV.", "check_against_measurements": {"summary": "This method failed its comparison with measurements on such contacts. Against published electron barriers of 13 contacts on GaN and AlN, it was 1.16 eV off (root mean square), though studies of n-type and p-type layers differ by more than that among themselves. Within one study, the difference between two contacts was 1.00 eV off, which is worse than the 0.42 eV of predicting none. AlGaN₂, BN, most compounds and interface energies are unchecked. That comparison came before the search was made to favour stoichiometric faces, and a rerun of most of its cases was still worse than predicting none. The calculated gaps of GaN and AlN are 3.15 and 5.61 eV, against a measured 3.43 (Liu et al., MRS Proceedings) and 6.02 (Physical Review B 82, 075208, 2010). So these values are this method's, and aren't known to be a real contact's.", "properties": {}}, "notes": ["with one cell, the barrier is that of the arrangement found, and another search could give a different one", "on this polar face the barrier is rough, as the potential's slope in the semiconductor's middle is followed in a straight line to the face", "every interface is clean and at 0 K; the search lets the outer 3 to 4 Å of each crystal mix, which for a reactive metal can take up most or all of the contact, as that may be only 11 Å thick", "the search is short and can miss the lowest arrangement, and the barriers have no image lowering or band bending", "the k-mesh is shifted to leave out the zone's centre, so states at a band's very edge aren't sampled; a negative barrier means that the Fermi level lies in the band, and its size is rough", "VASP supplied the band edges' small steps from the k-mesh to the true extrema, and the spin–orbit shift", "in choosing the cells, any more or less N than a stoichiometric face has was priced at whichever end of the semiconductor's range of chemical potentials favours it least", "the search could add or remove outer atoms, so the element that meets the contact needn't be the one that usually ends this face"], "electron_barrier_eV": 3.03, "hole_barrier_eV": 2.58, "hse06_band_gap_eV": 5.61, "interface_energy_J_per_m2": 1.13, "interface_energy_with_no_reservoir_J_per_m2": 1.43, "values_are": "means over the cells", "cells_without_a_result": 0, "barrier_standard_error_eV": 0.27, "barrier_standard_error_is": "from the 0.27 eV by which such a contact's cells usually scatter", "chemical_potentials_against_the_elements_eV": {"Al": -1.63, "N": -1.63, "Zr": -0.39, "Ir": -1.16}, "cells": [{"contact_face": "(110)", "contact_strains_percent": [2.0, -6.0], "area_angstrom2": 41.8, "formula": "Al45Ir9N45Zr23", "electron_barrier_eV": 3.03, "hole_barrier_eV": 2.58, "interface_energy_J_per_m2": 1.13, "rough_electron_barrier_at_the_opposite_face_eV": 1.23, "k_mesh": [6, 4, 1], "largest_force_eV_per_angstrom": 0.043, "relaxation_settled": true, "thickest_mixed_layer_angstrom": 0.0, "contact_atoms": 32, "contact_atoms_over_3.6_angstrom_from_the_semiconductors": 21, "structure_from_the_learned_potential": {"lattice_angstrom": [[0.0, 5.38, 0.0], [-7.765, -2.69, 0.0], [-1.548, -1.062, 38.049]], "species": ["Zr", "Zr", "Zr", "Ir", "Ir", "Zr", "Zr", "Zr", "Zr", "Zr", "N", "N", "N", "N", "N", "Al", "Al", "Al", "Al", "Al", "N", "N", "N", "N", "N", "Al", "Al", "Al", "Al", "Al", "N", "N", "N", "N", "N", "Al", "Al", "Al", "Al", "Al", "N", "N", "N", "N", "N", "Al", "Al", "Al", "Al", "Al", "N", "N", "N", "N", "N", "Al", "Al", "Al", "Al", "Al", "N", "N", "N", "N", "N", "Al", "Al", "Al", "Al", "Al", "N", "N", "N", "N", "N", "Al", "Al", "Al", "Al", "Al", "N", "N", "N", "N", "N", "Al", "Al", "Al", "Al", "Al", "N", "N", "N", "N", "N", "Al", "Al", "Al", "Al", "Al", "Ir", "Ir", "Ir", "Zr", "Zr", "Zr", "Zr", "Zr", "Zr", "Ir", "Ir", "Zr", "Zr", "Zr", "Zr", "Zr", "Zr", "Ir", "Ir", "Zr", "Zr", "Zr"], "cartesian_positions_angstrom": [[-6.209, 0.79, -15.127], [-3.461, 2.176, -14.803], [-1.19, 4.863, -14.802], [-0.7, 2.162, -14.289], [-3.954, -0.525, -14.296], [-6.212, -1.958, -13.272], [-4.696, 0.899, -12.09], [-7.723, 0.898, -12.091], [-3.06, 3.542, -12.066], [-1.6, 0.853, -12.065], [-1.537, 2.656, -10.352], [-0.043, -0.01, -10.343], [-4.616, 2.68, -10.341], [-6.212, 0.078, -10.339], [-3.121, -0.033, -10.351], [-7.714, -0.914, -9.682], [-4.708, -0.914, -9.682], [-6.211, 1.863, -9.671], [-1.553, 4.459, -9.628], [-3.105, 1.77, -9.628], [-4.665, -0.898, -7.813], [-7.759, -0.898, -7.812], [-6.212, 1.811, -7.801], [-3.1, 1.782, -7.782], [-1.559, 4.472, -7.782], [-6.212, 0.01, -7.173], [-4.66, 2.693, -7.16], [-7.764, -2.687, -7.16], [-3.114, -0.011, -7.154], [-1.545, 2.679, -7.154], [-6.212, 0.002, -5.298], [-3.109, -0.004, -5.286], [-4.658, 2.69, -5.29], [-0.002, 0.0, -5.289], [-1.551, 2.686, -5.287], [0.003, 1.793, -4.664], [-4.662, -0.897, -4.664], [-6.212, 1.793, -4.667], [-1.553, 4.481, -4.664], [-3.106, 1.792, -4.664], [0.0, 1.793, -2.781], [-4.659, -0.897, -2.781], [-6.212, 1.793, -2.781], [-1.553, 4.483, -2.781], [-3.106, 1.793, -2.781], [-6.212, 0.0, -2.193], [-3.106, 0.0, -2.193], [-4.659, 2.69, -2.193], [0.0, 0.0, -2.193], [-1.553, 2.69, -2.193], [-6.212, 0.0, -0.294], [-3.106, 0.0, -0.294], [-4.659, 2.69, -0.294], [0.0, 0.0, -0.294], [-1.553, 2.69, -0.294], [0.0, 1.793, 0.294], [-4.659, -0.897, 0.294], [-6.212, 1.793, 0.294], [-1.553, 4.483, 0.294], [-3.106, 1.793, 0.294], [0.0, 1.793, 2.193], [-4.659, -0.897, 2.193], [-6.212, 1.793, 2.193], [-1.553, 4.483, 2.193], [-3.106, 1.793, 2.193], [-6.212, 0.0, 2.781], [-3.106, 0.0, 2.781], [-4.659, 2.69, 2.781], [0.0, 0.0, 2.781], [-1.553, 2.69, 2.781], [-6.208, 0.0, 4.683], [-3.109, -0.0, 4.687], [-4.656, 2.69, 4.687], [0.0, 0.001, 4.689], [-1.557, 2.69, 4.683], [-0.0, 1.801, 5.257], [-4.659, -0.898, 5.271], [-6.207, 1.793, 5.261], [-1.558, 4.482, 5.262], [-3.106, 1.791, 5.271], [0.0, 1.81, 7.163], [-6.205, 1.794, 7.172], [-1.56, 4.484, 7.172], [-3.102, 1.788, 7.189], [-4.662, -0.902, 7.189], [0.0, 0.013, 7.696], [-6.214, 0.005, 7.751], [-1.55, 2.695, 7.752], [-4.654, 2.682, 7.758], [-3.11, -0.007, 7.758], [-0.0, 0.046, 9.591], [-6.219, 0.014, 9.679], [-1.547, 2.706, 9.681], [-4.651, 2.664, 9.691], [-3.115, -0.025, 9.692], [-6.26, 1.825, 10.256], [-1.506, 4.518, 10.258], [-4.685, -0.916, 10.3], [-3.082, 1.774, 10.301], [-0.001, 1.79, 10.304], [-7.76, 2.187, 12.422], [-2.246, 1.106, 12.682], [-5.502, -1.586, 12.681], [-5.0, 1.086, 13.1], [-2.751, 3.778, 13.106], [-7.755, -0.358, 13.466], [-7.755, 2.334, 15.063], [-5.007, -1.526, 15.364], [-2.736, 1.16, 15.362], [-5.426, 1.138, 15.844], [-2.318, 3.827, 15.849], [-7.757, -0.312, 16.753], [-4.583, -0.131, 18.193], [-1.446, -0.105, 18.223], [-3.172, 2.557, 18.192], [-6.304, 2.59, 18.227], [-7.755, -0.287, 19.71], [-5.494, 1.156, 20.517], [-2.252, 3.844, 20.521], [-4.974, -1.542, 20.979], [-2.773, 1.148, 20.983], [-7.757, 2.43, 21.544]]}, "structure_relaxed_in_r2scan": {"lattice_angstrom": [[0.0, 5.38, 0.0], [-7.765, -2.69, 0.0], [-1.541, -1.052, 38.076]], "species": ["Zr", "Zr", "Zr", "Ir", "Ir", "Zr", "Zr", "Zr", "Zr", "Zr", "N", "N", "N", "N", "N", "Al", "Al", "Al", "Al", "Al", "N", "N", "N", "N", "N", "Al", "Al", "Al", "Al", "Al", "N", "N", "N", "N", "N", "Al", "Al", "Al", "Al", "Al", "N", "N", "N", "N", "N", "Al", "Al", "Al", "Al", "Al", "N", "N", "N", "N", "N", "Al", "Al", "Al", "Al", "Al", "N", "N", "N", "N", "N", "Al", "Al", "Al", "Al", "Al", "N", "N", "N", "N", "N", "Al", "Al", "Al", "Al", "Al", "N", "N", "N", "N", "N", "Al", "Al", "Al", "Al", "Al", "N", "N", "N", "N", "N", "Al", "Al", "Al", "Al", "Al", "Ir", "Ir", "Ir", "Zr", "Zr", "Zr", "Zr", "Zr", "Zr", "Ir", "Ir", "Zr", "Zr", "Zr", "Zr", "Zr", "Zr", "Ir", "Ir", "Zr", "Zr", "Zr"], "cartesian_positions_angstrom": [[-6.212, 0.834, -15.246], [-3.457, 2.207, -14.786], [-1.204, 4.895, -14.783], [-0.707, 2.229, -14.28], [-3.962, -0.46, -14.284], [-6.214, -1.932, -13.407], [-4.671, 0.892, -12.096], [-7.746, 0.879, -12.096], [-3.069, 3.519, -12.031], [-1.597, 0.832, -12.029], [-1.546, 2.657, -10.305], [-0.049, -0.011, -10.276], [-4.61, 2.681, -10.274], [-6.212, 0.081, -10.29], [-3.113, -0.032, -10.3], [-7.715, -0.908, -9.683], [-4.709, -0.905, -9.681], [-6.212, 1.864, -9.673], [-1.555, 4.453, -9.624], [-3.104, 1.765, -9.622], [-4.664, -0.894, -7.781], [-7.76, -0.894, -7.783], [-6.212, 1.812, -7.77], [-3.097, 1.781, -7.749], [-1.561, 4.47, -7.75], [-6.212, 0.013, -7.185], [-4.659, 2.695, -7.173], [-7.765, -2.685, -7.173], [-3.114, -0.012, -7.16], [-1.544, 2.678, -7.159], [-6.212, 0.003, -5.284], [-3.109, -0.004, -5.271], [-4.657, 2.692, -5.278], [-0.002, 0.002, -5.278], [-1.55, 2.686, -5.27], [0.004, 1.793, -4.674], [-4.662, -0.897, -4.674], [-6.212, 1.795, -4.678], [-1.553, 4.482, -4.674], [-3.106, 1.792, -4.674], [0.0, 1.793, -2.781], [-4.659, -0.897, -2.781], [-6.212, 1.793, -2.781], [-1.553, 4.483, -2.781], [-3.106, 1.793, -2.781], [-6.212, 0.0, -2.193], [-3.106, 0.0, -2.193], [-4.659, 2.69, -2.193], [0.0, 0.0, -2.193], [-1.553, 2.69, -2.193], [-6.212, 0.0, -0.294], [-3.106, 0.0, -0.294], [-4.659, 2.69, -0.294], [0.0, 0.0, -0.294], [-1.553, 2.69, -0.294], [0.0, 1.793, 0.294], [-4.659, -0.897, 0.294], [-6.212, 1.793, 0.294], [-1.553, 4.483, 0.294], [-3.106, 1.793, 0.294], [0.0, 1.793, 2.193], [-4.659, -0.897, 2.193], [-6.212, 1.793, 2.193], [-1.553, 4.483, 2.193], [-3.106, 1.793, 2.193], [-6.212, 0.0, 2.781], [-3.106, 0.0, 2.781], [-4.659, 2.69, 2.781], [0.0, 0.0, 2.781], [-1.553, 2.69, 2.781], [-6.208, -0.004, 4.672], [-3.11, -0.002, 4.677], [-4.655, 2.688, 4.677], [-0.0, -0.004, 4.677], [-1.557, 2.686, 4.672], [-0.0, 1.797, 5.264], [-4.659, -0.902, 5.284], [-6.206, 1.788, 5.271], [-1.559, 4.478, 5.271], [-3.106, 1.788, 5.284], [-0.0, 1.803, 7.15], [-6.204, 1.787, 7.162], [-1.561, 4.476, 7.163], [-3.104, 1.781, 7.187], [-4.662, -0.909, 7.186], [-0.0, 0.007, 7.715], [-6.217, -0.003, 7.778], [-1.548, 2.686, 7.778], [-4.658, 2.675, 7.79], [-3.108, -0.015, 7.79], [-0.0, 0.036, 9.579], [-6.225, 0.012, 9.681], [-1.54, 2.699, 9.682], [-4.658, 2.658, 9.703], [-3.108, -0.033, 9.702], [-6.273, 1.816, 10.28], [-1.493, 4.504, 10.278], [-4.688, -0.91, 10.322], [-3.08, 1.778, 10.319], [0.002, 1.773, 10.337], [-7.769, 2.3, 12.447], [-2.306, 1.257, 12.738], [-5.465, -1.446, 12.741], [-5.049, 1.196, 13.16], [-2.708, 3.889, 13.155], [-7.759, -0.322, 13.539], [-7.762, 2.404, 15.026], [-5.004, -1.532, 15.415], [-2.748, 1.165, 15.413], [-5.467, 1.141, 15.914], [-2.283, 3.832, 15.903], [-7.762, -0.307, 16.728], [-4.499, -0.18, 18.226], [-1.431, -0.134, 18.233], [-3.226, 2.509, 18.219], [-6.292, 2.593, 18.235], [-7.75, -0.231, 19.698], [-5.479, 1.175, 20.525], [-2.252, 3.867, 20.528], [-4.994, -1.514, 21.019], [-2.744, 1.185, 21.016], [-7.762, 2.49, 21.543]]}}], "notes_on_the_results": {"notes": ["the search could add or remove atoms at the chemical potentials given, as if from a reservoir, and the interface energy includes what that gained; had the two crystals been their only source, with pure elements left over, the same cells would give 1.43 J/m², or less if those elements reacted in turn"]}, "run_times": ["structure search with the learned potential PET-MAD, 2 runs (122 to 192 atoms): 915 to 1,065 s each on 16 vCPUs (AMD EPYC).", "r²SCAN relaxation in our DFT code (122 atoms): 219 s on 16 vCPUs (Intel Xeon).", "r²SCAN single point in our DFT code (122 atoms): 769 s on 16 vCPUs (Intel Xeon)."]}